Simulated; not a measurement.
{"series": "infrared bands: dissociative adsorption, as the site changes (reaction: AsH₃(g) → AsH₂* + H*; crystal: Si; face: (001)-2×1; cover of the other sites: none; site's atoms: Si and Ge)", "what_changes": "the site", "about": "These values are gathered from the members' own records, and the series may have further members that aren't given here. A pair of members is compared in the methods that have both. The methods disagree on it if two put it in opposite orders, each by more than any stated margin, and it's otherwise too close to tell if one is within that margin. Signs are counted likewise. A percentage is null where the mean size is within the margin. Agreement between methods doesn't show that they're right.", "quantities": [{"quantity": "the harmonic wavenumber of the mean M–H stretch of MH₂, after the step, in cm⁻¹", "methods_and_checks": ["Plane-wave PAW DFT on slabs in VASP 6.6.1, with each method's force constants at its own minimum, for the atoms around the named group alone. In the quantity's name, M stands for an added group's central atom, A for one of the face's own atoms other than C, N, O or a chalcogen, and Hal for a halogen. A mean is over r²SCAN+rVV10's modes of that motion, by our code's assignment, whatever their phase or intensity, so neither it nor a highest mode need be where a member's band peaks. The other methods' modes are matched to those. Anharmonicity, which these values lack, lowers a stretch of H by about 4%, or more if it's hydrogen-bonded. Against 31 measured bands of groups on semiconductors, r²SCAN+rVV10's wavenumbers (with anharmonicity for stretches of H, and otherwise harmonic) are a median 0.6% off, or 12 cm⁻¹, with 12 too high. 30 are within 6%, and the worst is 7% off. Of 23 differences of 20 cm⁻¹ or more between like bands, 23 have the right sign, and their median error is 30%. That passed our marks, which were a median of 2.5%, nine in ten within 6%, four signs in five, and differences to 50%."], "members": [{"member": "at neighbouring atoms of two dimers in one row (bare Si and bare Ge)", "note": "Here it's the mean As–H stretch of AsH₂ on Si. Its own record lists a doubt.", "r²SCAN+rVV10": 2135.0, "rev-vdW-DF2": 2038.0, "PBEsol": 2047.0}, {"member": "at the two atoms of one dimer (bare Si and bare Ge)", "note": "Here it's the mean As–H stretch of AsH₂ on Si.", "r²SCAN+rVV10": 2129.0, "rev-vdW-DF2": 2032.0, "PBEsol": 2043.0}], "agreement": {"margin": 10.0, "all methods": {"on_each_member's_sign": {"agree": 2, "disagree": 0}, "on_each_pair's_order": {"agree": 0, "disagree": 0, "too_close_to_tell": 1}}, "rev-vdW-DF2 against r²SCAN+rVV10": {"on_each_member's_sign": {"agree": 2, "disagree": 0}, "on_each_pair's_order": {"agree": 0, "disagree": 0, "too_close_to_tell": 1}, "mean_difference": -97.0, "mean_absolute_difference_as_percent_of_the_mean_size": 4.5, "mean_absolute_difference_in_changes_between_members_as_percent_of_their_mean_size": null}, "PBEsol against r²SCAN+rVV10": {"on_each_member's_sign": {"agree": 2, "disagree": 0}, "on_each_pair's_order": {"agree": 0, "disagree": 0, "too_close_to_tell": 1}, "mean_difference": -87.0, "mean_absolute_difference_as_percent_of_the_mean_size": 4.1, "mean_absolute_difference_in_changes_between_members_as_percent_of_their_mean_size": null}}}, {"quantity": "the harmonic wavenumber of the mean A–H stretch of AH, after the step, in cm⁻¹", "methods_and_checks": ["Plane-wave PAW DFT on slabs in VASP 6.6.1, with each method's force constants at its own minimum, for the atoms around the named group alone. In the quantity's name, M stands for an added group's central atom, A for one of the face's own atoms other than C, N, O or a chalcogen, and Hal for a halogen. A mean is over r²SCAN+rVV10's modes of that motion, by our code's assignment, whatever their phase or intensity, so neither it nor a highest mode need be where a member's band peaks. The other methods' modes are matched to those. Anharmonicity, which these values lack, lowers a stretch of H by about 4%, or more if it's hydrogen-bonded. Against 31 measured bands of groups on semiconductors, r²SCAN+rVV10's wavenumbers (with anharmonicity for stretches of H, and otherwise harmonic) are a median 0.6% off, or 12 cm⁻¹, with 12 too high. 30 are within 6%, and the worst is 7% off. Of 23 differences of 20 cm⁻¹ or more between like bands, 23 have the right sign, and their median error is 30%. That passed our marks, which were a median of 2.5%, nine in ten within 6%, four signs in five, and differences to 50%."], "members": [{"member": "at neighbouring atoms of two dimers in one row (bare Si and bare Ge)", "note": "Here it's the mean Ge–H stretch of GeH on three Si. Its own record lists a doubt.", "r²SCAN+rVV10": 2094.0, "rev-vdW-DF2": 1997.0, "PBEsol": 2024.0}, {"member": "at the two atoms of one dimer (bare Si and bare Ge)", "note": "Here it's the mean Ge–H stretch of GeH on three Si.", "r²SCAN+rVV10": 2081.0, "rev-vdW-DF2": 1984.0, "PBEsol": 2014.0}], "agreement": {"margin": 10.0, "all methods": {"on_each_member's_sign": {"agree": 2, "disagree": 0}, "on_each_pair's_order": {"agree": 0, "disagree": 0, "too_close_to_tell": 1}}, "rev-vdW-DF2 against r²SCAN+rVV10": {"on_each_member's_sign": {"agree": 2, "disagree": 0}, "on_each_pair's_order": {"agree": 1, "disagree": 0}, "mean_difference": -97.0, "mean_absolute_difference_as_percent_of_the_mean_size": 4.6, "mean_absolute_difference_in_changes_between_members_as_percent_of_their_mean_size": 0.0}, "PBEsol against r²SCAN+rVV10": {"on_each_member's_sign": {"agree": 2, "disagree": 0}, "on_each_pair's_order": {"agree": 0, "disagree": 0, "too_close_to_tell": 1}, "mean_difference": -68.5, "mean_absolute_difference_as_percent_of_the_mean_size": 3.3, "mean_absolute_difference_in_changes_between_members_as_percent_of_their_mean_size": 23.1}}}, {"quantity": "the harmonic wavenumber of the mean scissor of MH₂, after the step, in cm⁻¹", "methods_and_checks": ["Plane-wave PAW DFT on slabs in VASP 6.6.1, with each method's force constants at its own minimum, for the atoms around the named group alone. In the quantity's name, M stands for an added group's central atom, A for one of the face's own atoms other than C, N, O or a chalcogen, and Hal for a halogen. A mean is over r²SCAN+rVV10's modes of that motion, by our code's assignment, whatever their phase or intensity, so neither it nor a highest mode need be where a member's band peaks. The other methods' modes are matched to those. Anharmonicity, which these values lack, lowers a stretch of H by about 4%, or more if it's hydrogen-bonded. Against 31 measured bands of groups on semiconductors, r²SCAN+rVV10's wavenumbers (with anharmonicity for stretches of H, and otherwise harmonic) are a median 0.6% off, or 12 cm⁻¹, with 12 too high. 30 are within 6%, and the worst is 7% off. Of 23 differences of 20 cm⁻¹ or more between like bands, 23 have the right sign, and their median error is 30%. That passed our marks, which were a median of 2.5%, nine in ten within 6%, four signs in five, and differences to 50%."], "members": [{"member": "at neighbouring atoms of two dimers in one row (bare Si and bare Ge)", "note": "Here it's the mean scissor of AsH₂ on Si. Its own record lists a doubt.", "r²SCAN+rVV10": 968.0, "rev-vdW-DF2": 937.0, "PBEsol": 923.0}, {"member": "at the two atoms of one dimer (bare Si and bare Ge)", "note": "Here it's the mean scissor of AsH₂ on Si.", "r²SCAN+rVV10": 969.0, "rev-vdW-DF2": 938.0, "PBEsol": 925.0}], "agreement": {"margin": 10.0, "all methods": {"on_each_member's_sign": {"agree": 2, "disagree": 0}, "on_each_pair's_order": {"agree": 0, "disagree": 0, "too_close_to_tell": 1}}, "rev-vdW-DF2 against r²SCAN+rVV10": {"on_each_member's_sign": {"agree": 2, "disagree": 0}, "on_each_pair's_order": {"agree": 0, "disagree": 0, "too_close_to_tell": 1}, "mean_difference": -31.0, "mean_absolute_difference_as_percent_of_the_mean_size": 3.2, "mean_absolute_difference_in_changes_between_members_as_percent_of_their_mean_size": null}, "PBEsol against r²SCAN+rVV10": {"on_each_member's_sign": {"agree": 2, "disagree": 0}, "on_each_pair's_order": {"agree": 0, "disagree": 0, "too_close_to_tell": 1}, "mean_difference": -44.5, "mean_absolute_difference_as_percent_of_the_mean_size": 4.6, "mean_absolute_difference_in_changes_between_members_as_percent_of_their_mean_size": null}}}]}